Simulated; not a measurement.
{"formula": "Zn3SnF8", "space_group": "Cm", "property": "relaxed structure and formation energy", "method": {"name": "r²SCAN", "program": "dft", "known_error": "On oxides and halides in our tests, it missed measured formation enthalpies by 0.07 eV per atom and volumes by 1% on average. Its competing phases and elements may have used any of our builds. Put on one zero, their energies agreed within 0.13 meV per atom in nine of ten, but about one magnetic run in fifty ended in another state."}, "notes": ["A learned potential took the relaxation's first steps, and DFT finished it. No distortion of lower symmetry was looked for, except any that an order of spins or orbitals brings, so the crystal may be unstable against one.", "The values with spin–orbit coupling rest on a further run, with no atom moved. All the others leave it out.", "The hull is built from a list of measured and predicted phases of these elements, in the same method. Most of those were relaxed by a learned potential and then loosely by DFT, which in a few left the potential's cell as it was.", "A label such as Zn1 counts that element's sites, in the structure's order.", "The formation energy is relative to hcp Zn, grey Sn and F₂ molecules.", "Our list of phases has no other structure of this formula, so none was compared.", "The gap of a halide in r²SCAN is typically 25 to 35% too narrow, by our tests."], "caution": "Some of these results are doubtful; see the notes after them.", "structure": {"cell": {"a": 12.003, "b": 4.067, "c": 8.675, "beta": 118.45}, "sites": [["Zn", "2a", 0, 0, 0], ["Zn", "2a", 0.097, 0, 0.4686], ["Zn", "2a", 0.2735, 0, 0.9346], ["Sn", "2a", 0.3618, 0, 0.442], ["F", "2a", 0.0882, 0, 0.8658], ["F", "2a", 0.1112, 0, 0.2589], ["F", "2a", 0.2381, 0, 0.6892], ["F", "2a", 0.31, 0, 0.1824], ["F", "2a", 0.4692, 0, 0.9982], ["F", "2a", 0.5572, 0, 0.4784], ["F", "2a", 0.8195, 0, 0.9515], ["F", "2a", 0.9141, 0, 0.4002]], "relaxed_in": "r²SCAN", "before_relaxation": {"source": "a calculated one from the Alexandria database", "space_group": "Cm", "cell": {"a": 12.287, "b": 4.157, "c": 8.619, "beta": 116.52}, "sites": [["Zn", "2a", 0, 0, 0], ["Zn", "2a", 0.081, 0, 0.4731], ["Zn", "2a", 0.2735, 0, 0.9273], ["Sn", "2a", 0.3446, 0, 0.4367], ["F", "2a", 0.0912, 0, 0.8649], ["F", "2a", 0.1031, 0, 0.261], ["F", "2a", 0.2333, 0, 0.6746], ["F", "2a", 0.3058, 0, 0.1762], ["F", "2a", 0.4652, 0, 0.9884], ["F", "2a", 0.5441, 0, 0.486], ["F", "2a", 0.8206, 0, 0.9415], ["F", "2a", 0.9032, 0, 0.4078]]}}, "values": {"formation_energy_eV_per_atom": -2.443, "energy_above_hull_meV_per_atom": 102, "cohesive_energy_eV_per_atom": 3.67, "band_gap_eV": 4.14, "gap_is_direct": false, "least_direct_gap_eV": 4.5, "density_g_per_cm3": 4.16, "volume_Å3_per_atom": 15.51, "magnetic_order": "none", "formation_energy_with_spin_orbit_eV_per_atom": -2.44, "band_gap_with_spin_orbit_eV": 4.12, "least_direct_gap_with_spin_orbit_eV": 4.49, "dimensions_of_bonding": 3, "is_polar": true, "nearest_neighbours_Å": {"Zn–F": 1.86, "Sn–F": 2.03}, "neighbours": {"Zn1 and Zn2": "5 F at 1.86 to 2.10 Å", "Zn3": "6 F at 1.96 to 2.14 Å [ZnF₆ octahedron, angles 76 to 104°]", "Sn": "5 F (1 at 2.03, 3 at 2.21 and 1 at 2.65 Å) [1 more F at 3.14 Å]", "F1 and F3": "2 Zn at 1.86 to 2.01 Å (132 to 138° apart)", "F2": "2 Zn at 1.91 and 1.99 Å (139° apart) and 1 Sn at 2.65 Å", "F4": "1 Zn at 1.98 Å and 1 Sn at 2.03 Å (Zn–F–Sn 176°)", "F5": "3 Zn (2 at 2.07 and 1 at 2.14 Å)", "F6": "2 Zn at 2.10 Å and 1 Sn at 2.21 Å", "F7": "3 Zn (1 at 2.00 and 2 at 2.09 Å)", "F8": "1 Zn at 1.98 Å and 2 Sn at 2.21 Å"}, "shortest_distances_of_other_pairs_Å": {"Zn–Zn": 3.22, "Zn–Sn": 3.3}, "lowest_mixture_of_other_formulas": [{"formula": "ZnF2", "space_group": "P4_2/mnm", "share_of_atoms": 0.75, "formation_energy_eV_per_atom": -2.591, "structure_is_from": "the Materials Project"}, {"formula": "SnF2", "space_group": "Pbcn", "share_of_atoms": 0.25, "formation_energy_eV_per_atom": -2.406, "structure_is_from": "our own calculations"}], "energy_above_that_mixture_meV_per_atom": 102}, "notes_on_the_results": {"notes": ["In a separate calculation of its elastic constants at 0 K, a strain lowered the structure's energy, so it came out mechanically unstable. These values are for it undistorted.", "Through its 5 F, Zn1 shares edges with 2 Zn, and corners with 4 Zn (Zn–F–Zn 132 to 160°) and 1 Sn. Through its 5 F, Zn2 shares edges with 2 Sn, and corners with 4 Zn (Zn–F–Zn 138 to 151°) and 1 Sn. Through its 6 F, Zn3 shares edges with 2 Zn, and corners with 4 Zn (Zn–F–Zn 132 to 152°) and 1 Sn. Through its 5 F, Sn shares edges with 2 Zn, and corners with 3 Zn and 2 Sn (Sn–F–Sn 134°).", "The SnF₂ in the mixture lies 4 meV per atom below a measured form, which is in space group C2/c (COD 1523455).", "No moments survive from a start with parallel spins.", "The band gap is indirect, from a point near k = (0, 0.54, 0) to the zone-boundary point k = (1, 0, −0.5). The least direct gap lies at the zone-boundary point k = (1, 0, 0). Here k is in the reciprocal axes of the conventional cell."]}, "run_times": {"relaxation_and_ground_state": ["The learned potential PET-MAD, first guess at the structure, which DFT may not use (12 atoms): 10 s on 4 vCPUs (Intel Xeon).", "r²SCAN single point, 3 runs (12 atoms): from 9 s (36 k-points) to 26 s (216 k-points) on 4 vCPUs (AMD EPYC), summing to 53 s.", "r²SCAN relaxation (12 atoms, 60 k-points, 8 steps): 24 s on 4 vCPUs (AMD EPYC).", "r²SCAN single point with band energies (12 atoms, 60 k-points, bands at 107 k-points): 11 s on 16 vCPUs (AMD EPYC).", "r²SCAN single point with band energies, 2 runs (12 atoms, 60 k-points): 12 s (bands at 15 k-points) and 18 s (bands at 39 k-points) on 4 vCPUs (AMD EPYC).", "r²SCAN+SOC single point with band energies (12 atoms, 36 k-points, bands at 11 k-points): 12 s on 16 vCPUs (AMD EPYC).", "Together these used 14 vCPU-minutes."]}}